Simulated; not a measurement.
{"formula": "MgPdPt", "space_group": "Pm", "property": "optical response and colour of a metal", "method": {"name": "r²SCAN", "program": "dft", "known_error": "In our tests on 21 metals, its reflectance near 633 nm missed the measured one by 4 percentage points in the median, but by 19 to 28 in copper, TiN and AuAl₂, and in an earlier test by 38 in VN."}, "notes": ["The spectrum is that of independent particles, without local fields or spin–orbit coupling. The free electrons' damping isn't calculated, but taken as 0.1 eV. The transitions between bands are smeared by 0.1 eV, and their lifetimes, which would smooth peaks and dips, are left out.", "A reflectance is a flat surface's at normal incidence, and the colour is that of its mirror reflection in daylight. They and ε are means over polarisations. The film is free-standing and has that mean ε, and the sunlight is AM1.5G. The sphere is far smaller than the wavelength, and a value for a range is a mean over photon energy.", "The lowest plasmon is taken as the first energy at which ε₁ rises through zero with an ε₂ under 2, or under 5 if that zero is sharp."], "structure": {"cell": {"a": 4.661, "b": 2.904, "c": 6.847, "beta": 98.4}, "sites": [["Mg", "1a", 0, 0, 0], ["Mg", "1a", 0.4409, 0, 0.6534], ["Pd", "1b", 0.2186, 0.5, 0.3281], ["Pd", "1b", 0.9454, 0.5, 0.6661], ["Pt", "1a", 0.7192, 0, 0.3264], ["Pt", "1b", 0.4942, 0.5, 0.9861]], "relaxed_in": "r²SCAN", "starting_structure": "a calculated one from the Open Quantum Materials Database"}, "values": {"unscreened_plasma_energy_of_free_electrons_eV": 5.54, "least_unscreened_plasma_energy_over_polarisations_eV": 4.52, "polarisation_of_plasmon_and_onset": "in the direction in which the crystal conducts best", "lowest_plasmon_eV": null, "interband_onset_eV": null, "reflectance_percent": {"450 nm": 55, "550 nm": 60, "633 nm": 66, "650 nm": 67}, "permittivity_at_633_nm": {"ε1": -11, "ε2": 16}, "interband_ε2": {"0.5 eV": 58, "0.75 eV": 51, "1 eV": 36, "1.25 eV": 29, "1.5 eV": 25, "2 eV": 15, "3 eV": 9.9, "5 eV": 5.0}, "plasmonic_quality_−ε1/ε2_at_633_nm": 0.67, "colour_CIELAB": {"L*": 82, "a*": 3, "b*": 6, "C*": 6}, "sunlight_absorbed_by_an_opaque_piece_percent": 33, "daylight_through_a_10_nm_film_percent": 29, "width_of_hyperbolic_range_eV": 0.0, "absorption_of_a_small_sphere_in_water_um2_per_um3": {"400 to 700 nm": 21, "700 to 1350 nm": 4.2}, "mean_interband_ε2_from_800_to_2500_nm": 39}, "ground_state": {"method": "r²SCAN", "program": "dft", "energy_above_hull_meV_per_atom": 36, "magnetic_order": "none"}, "notes_on_the_results": {"notes": ["The free electrons' plasma energy is 5.54 eV (6.6 along b, 5.3 at 20° from a and 4.5 at 11° from c). The plasmon is given for light polarised in the direction in which the crystal conducts best. That polarisation's ε₁ first rises through zero at 5.10 eV, but with an ε₂ of 4.7 that is too damped to count as a plasmon. With such a loss a zero counts only if its width is under a fifth of its energy, and this one's width is more than that energy. That polarisation has no plasmon up to 24 eV.", "For light polarised in the direction in which the crystal conducts best, the ε₂ of the transitions between bands is already over 1 at 0.3 eV, the lowest energy that is looked at, so no onset is given.", "At 633 nm, depending on the polarisation, the reflectance runs from 63 to 68%, a contrast of 5 points.", "The absorption of a small sphere of it in water has no strong, clear peak between 0.5 and 5 eV, but rises to 78 μm² per μm³ by 5 eV. The sphere's plasmon needs ε₁ near −3.5 and a small ε₂.", "From 6.88 eV to 8 eV, the highest that is looked at, ε₁ is negative for one polarisation and positive for another, and that is the widest of several such stretches. But to count as hyperbolic it has to be larger in size than ε₂ in both, and no such range is 0.05 eV wide. Within that stretch it comes nearest at 7.75 eV, where ε is −0.34 + 2.9i at 46° from a and 0.38 + 3.2i at 38° from c."]}, "run_times": {"this_property": ["r²SCAN single point with independent-particle optics (6 atoms, 640 k-points, 97 bands, k·p interpolation between the k-points): 2.3 min on 4 vCPUs (AMD EPYC)."]}}